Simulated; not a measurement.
{"formula": "K3CrO4", "space_group": "Fmm2", "property": "electronic permittivity and Born charges", "method": {"name": "HSE06 perturbation theory, with the ions held, on the structure from r²SCAN+U (U = 1 eV on Cr), in its magnetic order", "program": "dft", "known_error": "In our tests of HSE06 on 15 magnetic insulators, beside four in which it gave no value or didn't finish, the electronic permittivity was typically 6% from the measured one, and no crystal's mean error was much over 10%, except in two compounds of Eu, whose values were 20 and 51% too high."}, "notes": ["The indices and the reflectance, at normal incidence, hold well below the gap and above the vibrations, and the polarisability is by Clausius and Mossotti's relation. A single permittivity is a mean over directions, and the single index and the reflectance follow from the mean electronic permittivity. The principal indices are listed lowest first, and the birefringence is their spread.", "Tensors have x along a and y in the plane of a and b, and a Born tensor is that of the atom at its site's listed position, with a row for each direction of the field. An element's sites are numbered in the structure's order.", "The structure's stability wasn't tested in HSE06.", "The remaining notes are on the crystal's structure and ground state.", "r²SCAN+U can choose the wrong magnetic order, or give one to a crystal that really has none."], "caution": "Some of these results are doubtful; see the notes after them.", "structure": {"cell": {"a": 8.024, "b": 10.095, "c": 6.81}, "sites": [["K", "4a", 0, 0, 0], ["K", "8b", 0.25, 0.25, 0.156], ["Cr", "4a", 0, 0, 0.4997], ["O", "8c", 0, 0.1479, 0.3751], ["O", "8d", 0.1714, 0, 0.6464]], "relaxed_in": "r²SCAN+U (U = 1 eV on Cr)", "starting_structure": "a calculated one from the Materials Project"}, "values": {"electronic_permittivity": 2.73, "refractive_index": 1.65, "principal_refractive_indices": [1.642, 1.646, 1.666], "birefringence": 0.024, "reflectance_below_the_gap": 0.06, "electronic_polarisability_Å3_per_formula_unit": 12.0, "electronic_permittivity_tensor": [[2.7, 0, 0], [0, 2.78, 0], [0, 0, 2.71]], "born_charges_e": [{"site": "K1", "mean": 1.23, "tensor": [[1.26, 0, 0], [0, 0.98, 0], [0, 0, 1.47]]}, {"site": "K2", "mean": 1.19, "tensor": [[1.16, -0.23, 0], [-0.01, 1.39, 0], [0, 0, 1.03]]}, {"site": "Cr", "mean": 3.26, "tensor": [[2.98, 0, 0], [0, 3.3, 0], [0, 0, 3.52]]}, {"site": "O1", "mean": -1.77, "tensor": [[-1.08, 0, 0], [0, -2.49, 0.88], [0, 0.96, -1.75]]}, {"site": "O2", "mean": -1.67, "tensor": [[-2.2, 0, -0.84], [0, -1.04, 0], [-0.89, 0, -1.77]]}]}, "ground_state": {"method": "r²SCAN+U", "program": "dft", "energy_above_hull_meV_per_atom": 43, "magnetic_order": "antiferromagnetic", "kind_of_order_is_decided_in_this_method": false}, "notes_on_the_results": {"notes": ["Where the gap without exact exchange is narrow or closed, as it is here, HSE06's electronic permittivity can be far off.", "The remaining notes are on the crystal's structure and ground state.", "The crystal's relaxation began in space group I-42m with 8 atoms in the primitive cell, and didn't keep that symmetry.", "The crystal lies 43 meV per atom above another structure of this formula, one from Alexandria in space group Pnma.", "The magnetic order is undecided, since the lowest states are too close to rank with confidence.", "The pattern of the opposed spins is in doubt, since the order that was lowest in rougher runs seems to lack a change of structure by which the ground state gained. The gap depends on the order: in r²SCAN+U and on the same k-points, another state, with a net moment of 1.0 μB per formula unit, has a gap that is 0.24 eV narrower.", "In our tests on oxides of tetravalent or pentavalent Cr, so narrow a gap in r²SCAN with a U was typically a quarter of HSE06's. So it may be several times too narrow, though the only one that we could set against measurement was too wide."]}, "run_times": {"this_property": ["HSE06 single point (16 atoms, 32 k-points, spin-polarised): 3.5 min on 16 vCPUs (AMD EPYC).", "HSE06 DFPT permittivity and Born charges with their ground state (16 atoms, 32 k-points, further k-points of its own for the field's response, spin-polarised): 3.0 min on 32 vCPUs (AMD EPYC).", "Together these used 2.5 vCPU-hours."]}}